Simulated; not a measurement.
{"formula": "Y3Fe4Ge4", "space_group": "C2/m", "property": "electric field gradients and quadrupole couplings", "method": {"name": "r²SCAN", "program": "dft", "known_error": "In our tests on 74 crystals, none a known magnet or with a U, 83 quadrupole couplings lay typically 10% from the measured ones, but small ones can be far off, and in four salts with nearly degenerate d orbitals Fe's Mössbauer splittings were mostly 1.6 to 3 times too large."}, "notes": ["The gradients are for atoms at rest. Vzz is the tensor's principal value of largest size. A coupling is the size of eQVzz/h, for the isotope's tabulated quadrupole moment Q (Stone, IAEA, INDC(NDS)-0833, 2021). A site's number counts its element's sites in the structure's order.", "The gradients are those of the magnetic state, whose order, uneven filling of the orbitals or slight distortion can give a site a gradient or an asymmetry that the structure's symmetry forbids. Where it makes a site's atoms differ, the largest is given. An NQR line leaves out the hyperfine field of that order, which would split it.", "The remaining notes are on the crystal's structure and ground state.", "r²SCAN puts the magnetic metals Cr, Fe and Co too low in energy beside many of their compounds, so one that has been made can seem unstable, most of all where that element is among its competing phases.", "r²SCAN can give a metal moments that are too large, or that the real one lacks, and can choose the wrong order."], "caution": "Some of these results are doubtful; see the notes after them.", "structure": {"cell": {"a": 15.116, "b": 4.215, "c": 6.821, "beta": 116}, "sites": [["Y", "2a", 0, 0, 0], ["Y", "4i", 0.1272, 0, 0.6073], ["Fe", "4i", 0.3185, 0, 0.0061], ["Fe", "4i", 0.3338, 0, 0.667], ["Ge", "4i", 0.2221, 0, 0.2348], ["Ge", "4i", 0.4945, 0, 0.2996]], "relaxed_in": "r²SCAN", "starting_structure": "a calculated one from the Alexandria database"}, "values": {"sites": {"Y1": {"Vzz_1e21_V_per_m2": 2.22, "asymmetry": 0.85}, "Y2": {"Vzz_1e21_V_per_m2": 3.51, "asymmetry": 0.61}, "Fe1": {"Vzz_1e21_V_per_m2": -5.91, "asymmetry": 0.78}, "Fe2": {"Vzz_1e21_V_per_m2": -4.46, "asymmetry": 0.3}, "Ge1": {"Vzz_1e21_V_per_m2": -5.65, "asymmetry": 0.85, "Vzz_axis": "along b", "isotope": "73Ge", "quadrupole_coupling_size_MHz": 26.8, "highest_NQR_line_MHz": 4.19}, "Ge2": {"Vzz_1e21_V_per_m2": 10.1, "asymmetry": 0.09, "Vzz_axis": "along c (towards a neighbouring Ge)", "isotope": "73Ge", "quadrupole_coupling_size_MHz": 48.0, "highest_NQR_line_MHz": 7.99}}}, "ground_state": {"method": "r²SCAN", "program": "dft", "energy_above_hull_meV_per_atom": 52, "magnetic_order": "antiferromagnetic"}, "notes_on_the_results": {"notes": ["By Löwdin's projections, Ge1's p orbital along the axis of Vzz holds 1.19 electrons, and the two across it 1.14 each on average; Ge2's p orbital along the axis of Vzz holds 0.95 electrons, and the two across it 1.17 each on average. These counts move charge from anions to cations, so they compare only between sites with like neighbours, and to about 0.03 electron. In our tests such counts followed large changes of a gradient, but not always those of about 10%.", "At Y1, Y2, Fe1 and Fe2, a coarser mesh of k-points may change the gradient by up to a quarter, or by 0.04 × 10²¹ V/m² where it is small.", "Where the asymmetry is near 1, Vzz's sign and axis say little.", "The remaining notes are on the crystal's structure and ground state.", "In its magnetic order, a distortion strains the crystal by up to 0.3% and shifts atoms by up to 0.05 Å, which is averaged out in the structure that is given."]}, "run_times": {"this_property": ["r²SCAN single point with electric field gradients, 2 runs (22 atoms, spin-polarised): 2.2 min (252 k-points) and 6.2 min (8×8×8 k-mesh) on 16 vCPUs (AMD EPYC).", "r²SCAN single point (22 atoms, 252 k-points, spin-polarised): 2.6 min on 16 vCPUs (AMD EPYC).", "Together these used 2.9 vCPU-hours."]}}